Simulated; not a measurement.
{"formula": "Cu2AlBS4", "space_group": "I-4", "property": "point defect", "of": {"defect": "B vacancy"}, "method": {"name": "HSE06 supercell at one k-point, with the atoms held where r²SCAN left them after a search in PBEsol, and corrected for its size", "program": "VASP 6.6.1, with our DFT code for the band gap and the permittivities, and pydefect 0.10.1 for the correction", "known_error": "This sort of defect wasn't checked systematically, but donors' levels deeper than 0.1 eV were 0.3 eV from measured ones on average, and anion vacancies' 0.5 eV."}, "notes": ["At a charge of −1 or above, the vacancy's holes can bond the anions around it in many ways. So further starting structures brought those anions together, or moved one towards the empty site. The most promising new structures, if any, were also relaxed in r²SCAN, and count where it finds them clearly lower. A still lower one isn't ruled out.", "Each charge's spin was chosen at a k-point that splits degenerate levels, and in PBEsol unless another came close there, so a higher one may be the true one.", "The remaining notes are on the crystal's structure and ground state.", "r²SCAN puts Cu's and Ag's filled d levels too high, so such a compound's gap is typically 0.6 to 1.1 eV too narrow, and can close."], "caution": "Some of these results are doubtful; see the notes after them.", "structure": {"cell": {"a": 5.122, "c": 9.85}, "sites": [["Cu", "2a", 0, 0, 0], ["Cu", "2c", 0, 0.5, 0.25], ["Al", "2b", 0, 0, 0.5], ["B", "2d", 0, 0.5, 0.75], ["S", "8g", 0.2192, 0.2794, 0.6362]], "relaxed_in": "r²SCAN", "starting_structure": "a calculated one, made by putting other elements into a structure from the Materials Project or the Crystallography Open Database and relaxing it with the learned potential PET-OMat"}, "values": {"host_band_gap_eV": 3.0, "stable_charges": [0, -1, -2, -3], "transition_levels": [{"charges": "0/-1", "above_valence_band_eV": null, "below_conduction_band_eV": null}, {"charges": "-1/-2", "above_valence_band_eV": 1.21, "below_conduction_band_eV": 1.79}, {"charges": "-2/-3", "above_valence_band_eV": 1.72, "below_conduction_band_eV": 1.28}]}, "ground_state": {"method": "r²SCAN", "program": "our DFT code", "energy_above_hull_meV_per_atom": 12, "magnetic_order": "none"}, "notes_on_the_results": {"notes": ["Charges from +1 to −3 were calculated, in a supercell of 48 atoms whose images lie 9.5 Å apart. There, at one mean-value k-point, away from Γ, VASP relaxed 23 defect structures with PBEsol, and then, with r²SCAN, the best at each charge that the defect held. A relaxation stops, often at its first step in the second functional, once it is predicted to gain under 4 meV more in the first or 8 meV in the second, and that gain is counted. One that runs out of steps may have up to 50 meV left. The size correction (after Kumagai and Oba) uses a static permittivity of 8.5.", "VASP then ran HSE06 on five of the defect's structures and on the perfect cell, with the atoms held. Those are the states that were stable in r²SCAN or might become so, and the hybrid hasn't tested any other charge. The valence-band top is the perfect cell's highest level, moved by r²SCAN's step from its k-point to the true top, and the gap of 3.0 eV is HSE06's by our DFT code.", "A carrier that is widely spread in r²SCAN isn't shown to be localised in the hybrid. In so small a cell its exchange with itself and the size correction then make its level too deep, so that isn't settled. In our tests such acceptors came out 0.15 to 0.35 eV deeper than measured.", "As the Fermi level rises through the gap, the defect's charge goes from 0 to −1, then −2, then −3. (0/−1) isn't settled, and came out 0.54 eV above the valence-band top and 2.46 eV below the conduction-band bottom. (−1/−2) lies 1.21 eV above the valence-band top and 1.79 eV below the conduction-band bottom. (−2/−3) lies 1.72 eV above the valence-band top and 1.28 eV below the conduction-band bottom. No positive state was found to be stable in the gap (though the crossing (+1/0) lies only 0.15 eV inside the valence band).", "Counting from the valence-band top, the study from r²SCAN's energies, in the same gap, has (0/−1) at 0.20 eV; (−1/−2) at 1.58 eV; (−2/−3) at 2.08 eV. Not all of that study's levels are settled.", "At a charge of −3, its 4 nearest S (at first 1.95 Å away) move about 0.15 Å outwards. At a charge of −2, with one unpaired electron and 52% of the atoms' spin on two S and two Cu, its 4 nearest S (at first 1.95 Å away) move about 0.15 Å outwards. At a charge of −1, with two unpaired electrons, its 4 nearest S (at first 1.95 Å away) move about 0.15 Å outwards. At a charge of 0, with one unpaired electron and 70% of the atoms' spin on three S and five Cu, its 4 nearest S (at first 1.95 Å away) move about 0.15 Å outwards.", "HSE06 often makes so wide a gap too narrow, by a few tenths of an eV or, in the widest, by over 2 eV, so levels may lie further from one edge or both than is given, and one just inside the true gap may be missed."]}, "run_times": {"this_property": ["Our DFT code, r²SCAN single point (8 atoms, 75 k-points): 6 s on 4 vCPUs (AMD EPYC).", "Our DFT code, HSE06 single point with band energies (8 atoms, 75 k-points, bands at 4 k-points): 32 s on 16 vCPUs (AMD EPYC).", "Our DFT code, r²SCAN single point with band energies (8 atoms, 128 k-points, bands at 4 k-points): 6 s on 4 vCPUs (AMD EPYC).", "Our DFT code, r²SCAN DFPT Γ-point phonons, permittivity and Born charges with their ground state (8 atoms, 128 k-points, further k-points of its own for the field's response): 17 s on 16 vCPUs (AMD EPYC).", "pydefect, finite-size charge corrections, 36 runs: 2 to 3 s each on 4 vCPUs (AMD EPYC), summing to 88 s.", "Its runs, timed or not, include those on the perfect crystal, and the semilocal search for the defect's structures."]}}